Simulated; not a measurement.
{"formula": "Na3GaSe3", "space_group": "P2_1/c", "property": "Bader charges", "method": {"name": "r²SCAN+rVV10, with Bader's analysis of the density", "program": "our DFT code", "known_error": "In our tests on over 100 crystals, our DFT code's and VASP's mean charges of an element differed by 0.01 e in the median, and by about 0.3 e at most, in perchlorates, where our DFT code's match a calculation with all the electrons."}, "notes": ["Sites are numbered by element in the order of the structure's list, and are given only where an element's atoms differ by 0.05 e or more.", "A Bader charge is not an oxidation state: in a salt it's usually smaller, and in an alloy it also counts how the atoms share the space.", "Our own script averages the atoms' charges, and gives any maximum of the density on a bond between two like atoms of a non-metal or metalloid to those atoms.", "The remaining notes are on the crystal's structure and ground state.", "The gap in r²SCAN+rVV10 is typically 20 to 30% too narrow, by our tests."], "structure": {"cell": {"a": 7.422, "b": 7.149, "c": 14.938, "beta": 118.82}, "sites": [["Na", "4e", 0.0603, 0.0287, 0.2834], ["Na", "4e", 0.2768, -0.0022, 0.1072], ["Na", "4e", 0.3148, 0.4973, 0.099], ["Ga", "4e", 0.3308, 0.642, 0.416], ["Se", "4e", 0.0423, 0.7428, 0.9251], ["Se", "4e", 0.3436, 0.7414, 0.2685], ["Se", "4e", 0.3506, 0.2041, 0.9285]], "relaxed_in": "r²SCAN+rVV10", "starting_structure": "a calculated one from the Materials Project"}, "values": {"mean_charges_e": {"Na": 0.86, "Ga": 1.03, "Se": -1.2}, "charges_of_unlike_sites_e": {"Se1": -1.25, "Se2": -1.26, "Se3": -1.08}, "mean_basin_volumes_Å3": {"Na": 10.1, "Ga": 13.8, "Se": 43.2}}, "ground_state": {"method": "r²SCAN+rVV10", "program": "our DFT code", "energy_above_hull_meV_per_atom": 0, "magnetic_order": "none"}, "run_times": {"this_property": ["Our DFT code, r²SCAN+rVV10 single point with Bader charges (28 atoms, 60 k-points): 30 s on 16 vCPUs (AMD EPYC)."]}}